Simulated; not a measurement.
{"formula": "Sr2MnRh3Sb4", "space_group": "P-4m2", "property": "Mössbauer parameters", "of": {"nucleus": "121Sb"}, "method": {"name": "r²SCAN", "program": "dft", "known_error": "In our tests its isomer shifts missed 16 measured ones by 0.5 mm/s on average, and its quadrupole couplings missed 83 measured ones of various elements, three of them Sb's, by 10% in the median."}, "notes": ["The parameters are for atoms at rest. Velocities are for the γ ray of 37.13 keV. The coupling is eQVzz, for the ground level's tabulated quadrupole moment Q of −543 mb (Stone, IAEA, INDC(NDS)-0833, 2021). A site's number counts its element's sites in the structure's order.", "The hyperfine field rests on the calculated magnetic order, leaves out its orbital and dipolar parts, and isn't given as a value. At Sb in Pd₂MnSb it was 15% too large (Phys. Rev. C 13, OSTI 7362589).", "The isomer shift is against InSb, from the density at the nucleus by a straight line that is fitted to the measured shifts of 16 sites. In our tests that line put InSb itself at +0.47 mm/s, and not at zero. How well it ranks similar crystals hasn't been tested.", "Spin–orbit coupling is left out, which can move the gradients at and beside Sb. In our tests it moved some heavy elements' by next to nothing, and Bi's in Bi₂Se₃ by over half.", "The gradients are those of the magnetic state, whose order, uneven filling of the orbitals or slight distortion can give a site a gradient or an asymmetry that the structure's symmetry forbids.", "The remaining notes are on the crystal's structure and ground state.", "r²SCAN can give a metal moments that are too large, or that the real one lacks, and can choose the wrong order."], "structure": {"cell": {"a": 4.592, "c": 10.77}, "sites": [["Sr", "2g", 0, 0.5, 0.2518], ["Mn", "1a", 0, 0, 0], ["Rh", "1b", 0.5, 0.5, 0], ["Rh", "2g", 0, 0.5, 0.6178], ["Sb", "1c", 0.5, 0.5, 0.5], ["Sb", "1d", 0, 0, 0.5], ["Sb", "2g", 0, 0.5, 0.8651]], "relaxed_in": "r²SCAN", "starting_structure": "a calculated one from the Alexandria database"}, "values": {"sites": {"Sb1": {"isomer_shift_mm_per_s": 1.26, "quadrupole_coupling_mm_per_s": 7.25, "Vzz_1e21_V_per_m2": -16.5, "asymmetry": 0, "Vzz_axis": "along c", "contact_hyperfine_field_T": null}, "Sb2": {"isomer_shift_mm_per_s": 1.27, "quadrupole_coupling_mm_per_s": 8.04, "Vzz_1e21_V_per_m2": -18.3, "asymmetry": 0, "Vzz_axis": "along c", "contact_hyperfine_field_T": null}, "Sb3": {"isomer_shift_mm_per_s": 1.8, "quadrupole_coupling_mm_per_s": 2.66, "Vzz_1e21_V_per_m2": -6.07, "asymmetry": 0.07, "Vzz_axis": "at right angles to c", "contact_hyperfine_field_T": null}}, "mean_isomer_shift_mm_per_s": 1.53}, "ground_state": {"method": "r²SCAN", "program": "dft", "energy_above_hull_meV_per_atom": 54, "magnetic_order": "antiferromagnetic"}, "notes_on_the_results": {"notes": ["At Sb1 the calculation gives a contact hyperfine field of zero.", "At Sb2 the calculation gives a contact hyperfine field of zero.", "At Sb3 the calculation gives a contact hyperfine field of size 1.9 T.", "By Löwdin's projections, Sb1's valence shell holds 1.51 s and 3.32 p electrons, of which the p orbital along the axis of Vzz holds 1.25 electrons, and the two across it 1.03 each on average; Sb2's valence shell holds 1.50 s and 3.30 p electrons, of which the p orbital along the axis of Vzz holds 1.25 electrons, and the two across it 1.02 each on average; Sb3's valence shell holds 1.51 s and 3.73 p electrons, of which the p orbital along the axis of Vzz holds 1.32 electrons, and the two across it 1.21 each on average. These counts move charge from anions to cations, so they compare only between sites with like neighbours, and to about 0.03 electron. In our tests such counts followed large changes of a gradient, but not always those of about 10%. In a few test crystals an s electron was worth about −19 mm/s of shift, and a p electron +1."]}, "run_times": {"this_property": ["r²SCAN single point with electric field gradients, 2 runs (20 atoms, spin-polarised): 67 s (256 k-points) and 1.9 min (392 k-points) on 16 vCPUs (AMD EPYC).", "r²SCAN single point (20 atoms, 256 k-points, spin-polarised): 88 s on 16 vCPUs (AMD EPYC).", "Together these used 72 vCPU-minutes."]}}